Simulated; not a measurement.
{"formula": "K3PuF6", "space_group": "P2_1/c", "property": "relaxed structure and formation energy", "method": {"name": "r²SCAN+U (U = 1 eV on Pu)", "program": "dft", "known_error": "On 18 oxides and halides of Np and Pu in our tests, each left out of the fit of its elements' energies, it missed measured formation enthalpies by 0.04 eV per atom on average, but, partly against estimated enthalpies, it put some halides 0.05 to 0.27 too low."}, "notes": ["A learned potential took the relaxation's first steps, and DFT finished it. No distortion of lower symmetry was looked for, except any that an order of spins or orbitals brings, so the crystal may be unstable against one.", "The values with spin–orbit coupling rest on a further run, with no atom moved and the spins started along c. All the others leave it out.", "The hull is built from a list of measured and predicted phases of these elements, in the same method. Most of those were relaxed by a learned potential and then loosely by DFT, which in a few left the potential's cell as it was.", "The energies of the metals with a U, and of O₂, F₂ and Cl₂, each have a shift that is fitted to measured formation enthalpies.", "The density takes Pu's mass number as 244.", "A label such as K1 counts that element's sites, in the structure's order.", "The formation energy is relative to bcc K, Pu's fitted energy and F₂'s fitted energy.", "Our list of phases has no other structure of this formula, so none was compared.", "The moments on plutonium are the spins alone, without the orbital moment, which opposes the spin and is usually as large or larger. The real moments on plutonium, and their order, may be quite different, or they may vanish. With five 5f electrons plutonium's real moment is about 1 μB at most, and with six it is zero, so a larger spin here doesn't mean a larger real moment.", "Plutonium has no stable isotope, so this crystal is radioactive.", "The formation energy isn't corrected for spin–orbit coupling.", "In our tests on NpO₂ and PuO₂, the gap in r²SCAN+U was 0.9 to 1.4 eV too narrow (against the measured gaps in McCleskey et al., J. Appl. Phys. 113, 013515, 2013).", "With spin–orbit coupling a gap in r²SCAN+U is usually too narrow, so it needn't be nearer the real one than the gap without.", "r²SCAN+U can choose the wrong magnetic order, or give one to a crystal that really has none."], "caution": "Some of these results are doubtful; see the notes after them.", "structure": {"cell": {"a": 6.449, "b": 6.662, "c": 10.858, "beta": 123.48}, "sites": [["K", "2a", 0, 0, 0], ["K", "4e", 0.2135, 0.0541, 0.7334], ["Pu", "2d", 0.5, 0, 0.5], ["F", "4e", 0.162, 0.1746, 0.4551], ["F", "4e", 0.2285, 0.7279, 0.4106], ["F", "4e", 0.4017, 0.0786, 0.2695]], "relaxed_in": "r²SCAN+U (U = 1 eV on Pu)", "before_relaxation": {"source": "a calculated one from the Alexandria database", "space_group": "P2_1/c", "cell": {"a": 6.537, "b": 6.715, "c": 11.124, "beta": 123.72}, "sites": [["K", "2a", 0, 0, 0], ["K", "4e", 0.2173, 0.0494, 0.7349], ["Pu", "2d", 0.5, 0, 0.5], ["F", "4e", 0.1634, 0.1753, 0.4536], ["F", "4e", 0.2338, 0.7297, 0.414], ["F", "4e", 0.3996, 0.0761, 0.273]]}}, "values": {"formation_energy_eV_per_atom": -3.434, "energy_above_hull_meV_per_atom": 39, "band_gap_eV": 2.31, "gap_is_direct": false, "least_direct_gap_eV": 2.32, "density_g_per_cm3": 4.06, "volume_Å3_per_atom": 19.45, "magnetic_order": "ferromagnetic", "kind_of_order_is_decided_in_this_method": false, "net_moment_μB_per_formula_unit": 5.0, "band_gap_with_spin_orbit_eV": 2.02, "dimensions_of_bonding": 3, "is_polar": false, "nearest_neighbours_Å": {"Pu–F": 2.27, "K–F": 2.57}, "neighbours": {"K1": "6 F (2 at 2.57, 2 at 2.65 and 2 at 2.68 Å) [KF₆ octahedron, angles 78 to 102°]", "K2": "7 F at 2.63 to 3.17 Å [1 more F at 3.73 Å]", "Pu": "6 F (2 at 2.27, 2 at 2.28 and 2 at 2.33 Å) [PuF₆ octahedron, angles 84 to 96°]", "F1": "1 Pu at 2.27 Å and 4 K (2 at 2.57 to 2.63 and 2 at 2.96 to 3.17 Å)", "F2": "1 Pu at 2.33 Å and 3 K (2 at 2.65 and 1 at 2.79 Å)", "F3": "1 Pu at 2.28 Å and 3 K (1 at 2.65, 1 at 2.66 and 1 at 2.68 Å)"}, "shortest_distances_of_other_pairs_Å": {"K–K": 3.65, "K–Pu": 3.84}, "lowest_mixture_of_other_formulas": [{"formula": "KPuF4", "space_group": "Pnma", "share_of_atoms": 0.6, "formation_energy_eV_per_atom": -3.829, "structure_is_by_analogy": true}, {"formula": "KF", "space_group": "Fm-3m", "share_of_atoms": 0.4, "formation_energy_eV_per_atom": -2.939, "structure_is_from": "the Materials Project"}], "energy_above_that_mixture_meV_per_atom": 39}, "notes_on_the_results": {"notes": ["The lowest orders that were compared lie within 1 meV per magnetic atom of each other, so in this method the crystal would order only below about 10 K, if at all, unless other pairs of spins couple more strongly.", "The relaxed crystal is itself among the listed phases, one from Alexandria.", "The magnetic order is undecided, since the lowest states are too close to rank with confidence.", "Occupations of the f shells' natural orbitals, out of 1 for each spin, with U = 1 eV on Pu: Pu, majority 1.00, 0.99 × 4, 0.06 × 2 and minority 0.05, 0.04 × 2, 0.02 × 3, 0.00. These 5f orbitals are found without spin–orbit coupling, which would mix them, so the real states are combinations of them.", "The electrons with a U may settle in several states, and this is the lowest that a search found in this cell.", "The band gap is indirect, from Γ to the zone-boundary point k = (0.5, 0, 0). Both edges of the gap belong to the majority spin. The least direct gap within one spin lies at the zone-boundary point k = (0, 0.5, 0.5). Here k is in the reciprocal axes of the conventional cell."]}, "run_times": {"relaxation_and_ground_state": ["The learned potential PET-OMat, first guess at the structure, which DFT may not use (20 atoms): 11 s on 4 vCPUs (AMD EPYC).", "r²SCAN+U single point, 9 runs (20 atoms, spin-polarised): from 30 s (18 k-points, light settings) to 7.8 min (24 k-points) on 4 vCPUs, summing to 16 min.", "r²SCAN+U single point, 9 runs (spin-polarised): from 16 s (40 atoms, 12 k-points, light settings) to 4.0 min (40 atoms, 48 k-points) on 16 vCPUs, summing to 9.3 min.", "r²SCAN+U search for the lowest filling of the orbitals, 2 runs (20 atoms, 8 k-points, spin-polarised, light settings): 39 s to 4.5 min each on 4 vCPUs (Intel Xeon).", "r²SCAN+U relaxation (20 atoms, 24 k-points, spin-polarised, 6 steps): 2.0 min on 16 vCPUs (Intel Xeon).", "r²SCAN+U single point with band energies, 3 runs (20 atoms, spin-polarised): from 31 s (18 k-points, bands at 14 k-points) to 82 s (96 k-points, bands at 37 k-points) on 16 vCPUs, summing to 2.6 min.", "r²SCAN+U+SOC single point with band energies, 2 runs (20 atoms, 18 k-points): 2.2 min (bands at 14 k-points) and 12 min (with a search for the band edges over many further k-points) on 16 vCPUs.", "Together these used 9.0 vCPU-hours."]}}